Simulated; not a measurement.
{"subject": "3C-SiC with Pb on 3.12% of the C sites (1.5×10²¹ cm⁻³)", "series": ["Dopants on 3.12% of the C sites of 3C-SiC (1.5×10²¹ cm⁻³)", "Pb on C in 3C-SiC"], "host": {"name": "3C-SiC", "space_group": "F-43m", "conventional_vectors_ang": {"a": [4.357, 0.0, 0.0], "b": [0.0, 0.0, 4.357], "c": [0.0, -4.357, 0.0]}, "about": "Its lattice was relaxed beforehand in our DFT code, with r²SCAN.", "conduction_edge_at": "X", "valence_edge_at": "Γ"}, "cell": {"about": "One neutral dopant in a periodic cell with the undoped lattice, so the dopants form an ordered array, all of them substitutional, with no pairs, clusters or compensating defects. It doesn't show whether so much can be dissolved, or how much of it would be active in a real sample. In particular, one neutral dopant can't form a negative DX centre by taking another's electron.", "formula": "Si32C31Pb", "nearest_dopants_apart_ang": 8.7, "vectors_ang": [[8.713, 0.0, 0.0], [0.0, 8.713, 0.0], [0.0, 0.0, 8.713]]}, "structure": {"method": "r²SCAN in VASP 6.6.1 (our patched build), on a k-mesh of 3×3×3, through Γ, with our own optimiser. PBEsol first relaxed 6 starts with no symmetry in a cell of 64 atoms: the dopant on its site, with its neighbours moved out or in, with a bond broken in either of two ways, and shaken. r²SCAN then relaxed the lowest few there, each with the symmetry that it nearly had, and the best once more with no symmetry and a bond stretched. A form with less symmetry is taken only if it's lower by about 0.03 eV. In r²SCAN, a dopant whose valence differs from the replaced atom's began with a moment, and unless one is given lost it, or was lower without it. A hybrid's own relaxation, which wasn't run, might trap a carrier that this leaves free.", "site": "C site, beside 4 Si", "point_group": "-43m", "keeps_the_site's_symmetry": true, "dopant's_move_ang": 0.0, "bonds_ang": ["Si 2.299", "Si 2.299", "Si 2.299", "Si 2.299"], "the_replaced_atom's_bonds_ang": ["Si 1.887", "Si 1.887", "Si 1.887", "Si 1.887"], "atoms_near_the_dopant_ang": ["Pb 0.000 0.000 0.000", "Si -1.327 1.327 1.327", "Si -1.327 -1.327 -1.327", "Si 1.327 1.327 -1.327", "Si 1.327 -1.327 1.327", "C 0.003 2.254 2.254", "C -0.003 2.254 -2.254", "C -0.003 -2.254 2.254", "C 0.003 -2.254 -2.254", "C 2.254 0.003 2.254", "C 2.254 -0.003 -2.254", "C 2.254 2.254 0.003", "C 2.254 -2.254 -0.003", "C -2.254 -0.003 2.254", "C -2.254 0.003 -2.254", "C -2.254 2.254 -0.003", "C -2.254 -2.254 0.003", "Si -1.094 1.094 -3.278", "Si -1.094 3.278 -1.094", "Si -1.094 -3.278 1.094", "Si -1.094 -1.094 3.278", "Si 1.094 1.094 3.278", "Si 1.094 3.278 1.094", "Si 1.094 -3.278 -1.094", "Si 1.094 -1.094 -3.278", "Si 3.278 1.094 1.094", "Si 3.278 -1.094 -1.094", "Si -3.278 1.094 -1.094", "Si -3.278 -1.094 1.094"]}, "lattice_strain": {"method": "r²SCAN in VASP 6.6.1 (our patched build): the doped cell's stress, less the undoped cell's and corrected for the plane waves' cutoff and the forces left on its atoms, over the host's stiffness. This is the strain that would free the cell, to first order, averaged over the dopant's orientations. It includes the free carriers' own effect. The bands below are at the undoped lattice, and the gap's further change is the undoped host's under this strain, in r²SCAN.", "known_error": "Against measured lattices, for 17 dopants in Si, Ge, diamond, GaAs, GaSb and two oxides, the median error in the strain over the dopants' density was 0.25 Å³, or 9%, with every sign right, which passed our check. In those oxides, Nb's in SrTiO₃ was 1% too large, and Sn's in In₂O₃ 37% too small. It has no layered host.", "mean_linear_strain_percent": 1.28, "linear_strain_over_the_dopants'_density_ang3": 8.47, "gap's_further_change_eV": 0.025}, "bands": {"method": "Each method is a self-consistent run in VASP 6.6.1 (our patched build) on the structure above, with a Gaussian smearing of 0.08 eV and no spin–orbit coupling. Our own script unfolds its orbitals by projecting them on the host's Bloch states. A doped cell's band edge is where most of the weight of the host's edge state has gone, so the dopant's own states may lie in the gap beyond it. Where the dopant splits degenerate states, an edge or valley is the mean of those that fold onto one k-point of the cell. Changes are from the same cell with no dopant, and an edge's own shift is against the mean potential at the cores of the host's atoms beyond the dopant's neighbours. A share on an atom is that of the weight within all the atoms' spheres. Carriers count as free where over half of their orbital (or 35%, if that gives a whole number of them) lies on the host's few states nearest the edge, or nearly all on its nearest dozen, and the edge itself holds some. Two filled orbitals that share one such state evenly count as one. The plane waves reach 430 eV, with the PAW files C_GW, Pb_d_GW and Si_GW. HSE06 takes Pb_d for the dopant. Levels are from the doped cell's valence edge, and their ranges are over the k-points that were run. The dopant's own are the states with over a quarter of their weight on it, within the energies that were looked at. For these levels, an edge that isn't well defined is taken as the undoped cell's, aligned by the potential at the cores, or, in a cell with no free carriers or partly filled band, as its lowest empty level, if that is higher.", "known_error": "For 11 isovalent dopants in tetrahedral hosts and In₂O₃, HSE06's change of gap, with the lattice free, always had the measured sign, and a median error of 0.02 eV, or 18% (15 to 34% in the meta-GGAs). It missed our check on the differences between one host's dopants. In our tests on F in ZnO and Al in Si, a cutoff of 620 eV with finer grids moved the meta-GGAs' change of gap, Fermi level and mass by at most 1%. For Al in 54 atoms of Si, a finer k-mesh moved HSE06's by 3%, 1% and under 1%. The array's shape matters. For 147 dopants in two shapes of cell, scaled to one concentration, r²SCAN's change of gap differed by a median of 0.012 eV (28% of it), and for one in ten by over 0.04 eV, or more than its own size.", "HSE06, a screened hybrid": {"k_mesh": "2×2×2, shifted off Γ", "spin": "It was run without spin.", "outcome": "It gives no free carriers.", "undoped_gap_eV": 2.223, "conduction_edge": {"note": "It isn't well defined, since the dopant spreads its weight over levels that lie well apart.", "split_between": [{"shift_eV": -0.424, "weight_percent": 31}, {"shift_eV": 0.146, "weight_percent": 64}]}, "valence_edge": {"note": "It isn't well defined, since the dopant spreads its weight over levels that lie well apart.", "split_between": [{"shift_eV": -0.325, "weight_percent": 75}, {"shift_eV": 1.281, "weight_percent": 20}]}, "gap_between_the_cell's_filled_and_empty_bands_at_the_k_points_run_eV": 0.518, "conduction_band_at_the_level_that_one_electron_for_each_dopant_would_reach": {"slope_over_the_undoped_band's": 1.02, "at_each_pair_of_k_points": [1.02, 1.03], "with_only_the_seven_nearest_put_down_to_the_array": 1.02, "with_the_array's_own_slowing": 0.98, "weight_kept_percent": 80, "on_the_dopant_percent": 4.9, "mostly_in_its_shell": "p", "on_the_replaced_atom_when_undoped_percent": 0.9}, "impurity_bands_in_the_gap": [{"range_at_its_few_k_points_eV": [0.56, 1.28], "on_the_dopant_percent": 35, "on_its_neighbours_percent": 24, "can_hold_electrons": 2}, {"range_at_its_few_k_points_eV": [0.95, 1.28], "on_the_dopant_percent": 31, "on_its_neighbours_percent": 21, "can_hold_electrons": 4}], "dopant's_own_levels": [{"shell": "p", "range_at_its_few_k_points_eV": [0.56, 0.56], "on_the_dopant_percent": 35}, {"shell": "p", "range_at_its_few_k_points_eV": [1.13, 1.13], "on_the_dopant_percent": 31}], "energies_looked_at_eV": [-1.4, 5.7], "notes": ["Its k-mesh is too coarse to give a wide band's mean level or filling, and may part one such band into several entries."]}, "r²SCAN, a meta-GGA": {"k_mesh": "6×6×6, shifted off Γ", "spin": "It was run without spin.", "outcome": "It gives no free carriers.", "undoped_gap_eV": 1.72, "conduction_edge": {"note": "It isn't well defined, since the dopant spreads its weight over levels that lie well apart.", "split_between": [{"shift_eV": -0.419, "weight_percent": 31}, {"shift_eV": 0.155, "weight_percent": 64}]}, "valence_edge": {"note": "It isn't well defined, since the dopant spreads its weight over levels that lie well apart.", "split_between": [{"shift_eV": -0.318, "weight_percent": 74}, {"shift_eV": 1.208, "weight_percent": 21}]}, "gap_between_the_cell's_filled_and_empty_bands_at_the_k_points_run_eV": 0.094, "conduction_band_at_the_level_that_one_electron_for_each_dopant_would_reach": {"slope_over_the_undoped_band's": 1.02, "at_each_pair_of_k_points": [1.02, 1.02], "with_only_the_seven_nearest_put_down_to_the_array": 1.02, "with_the_array's_own_slowing": 0.97, "weight_kept_percent": 78, "on_the_dopant_percent": 5.6, "mostly_in_its_shell": "p", "on_the_replaced_atom_when_undoped_percent": 0.9}, "impurity_bands_in_the_gap": [{"mean_eV": 0.66, "range_eV": [0.49, 1.21], "filled_percent": 100, "on_the_dopant_percent": 32, "on_its_neighbours_percent": 22, "can_hold_electrons": 2}, {"mean_eV": 0.99, "range_eV": [0.85, 1.21], "filled_percent": 100, "on_the_dopant_percent": 31, "on_its_neighbours_percent": 20, "can_hold_electrons": 4}], "dopant's_own_levels": [{"shell": "p", "lies": "in the gap", "mean_eV": 0.88, "range_eV": [0.49, 1.17], "filled_percent": 100, "on_the_dopant_percent": 31}], "energies_looked_at_eV": [-1.4, 5.2]}, "TASK, a meta-GGA made for band gaps": {"k_mesh": "6×6×6, shifted off Γ", "spin": "It was run without spin.", "outcome": "It gives no free carriers.", "undoped_gap_eV": 1.99, "conduction_edge": {"note": "It isn't well defined, since the dopant spreads its weight over levels that lie well apart.", "split_between": [{"shift_eV": -0.502, "weight_percent": 31}, {"shift_eV": 0.176, "weight_percent": 64}]}, "valence_edge": {"note": "It isn't well defined, since the dopant spreads its weight over levels that lie well apart.", "split_between": [{"shift_eV": -0.326, "weight_percent": 74}, {"shift_eV": 1.296, "weight_percent": 21}]}, "gap_between_the_cell's_filled_and_empty_bands_at_the_k_points_run_eV": 0.192, "conduction_band_at_the_level_that_one_electron_for_each_dopant_would_reach": {"slope_over_the_undoped_band's": 1.02, "at_each_pair_of_k_points": [1.02, 1.03], "with_only_the_seven_nearest_put_down_to_the_array": 1.02, "with_the_array's_own_slowing": 0.99, "weight_kept_percent": 75, "on_the_dopant_percent": 5.9, "mostly_in_its_shell": "p", "on_the_replaced_atom_when_undoped_percent": 0.9}, "impurity_bands_in_the_gap": [{"mean_eV": 0.74, "range_eV": [0.57, 1.3], "filled_percent": 100, "on_the_dopant_percent": 33, "on_its_neighbours_percent": 22, "can_hold_electrons": 2}, {"mean_eV": 1.08, "range_eV": [0.93, 1.3], "filled_percent": 100, "on_the_dopant_percent": 32, "on_its_neighbours_percent": 20, "can_hold_electrons": 4}], "dopant's_own_levels": [{"shell": "p", "lies": "in the gap", "mean_eV": 0.96, "range_eV": [0.57, 1.26], "filled_percent": 100, "on_the_dopant_percent": 32}], "energies_looked_at_eV": [-1.4, 5.5]}, "LAK, a meta-GGA made for gaps and bonding": {"k_mesh": "6×6×6, shifted off Γ", "spin": "It was run without spin.", "outcome": "It gives no free carriers.", "undoped_gap_eV": 2.134, "conduction_edge": {"note": "It isn't well defined, since the dopant spreads its weight over levels that lie well apart.", "split_between": [{"shift_eV": -0.539, "weight_percent": 30}, {"shift_eV": 0.151, "weight_percent": 64}]}, "valence_edge": {"note": "It isn't well defined, since the dopant spreads its weight over levels that lie well apart.", "split_between": [{"shift_eV": -0.312, "weight_percent": 75}, {"shift_eV": 1.301, "weight_percent": 20}]}, "gap_between_the_cell's_filled_and_empty_bands_at_the_k_points_run_eV": 0.293, "conduction_band_at_the_level_that_one_electron_for_each_dopant_would_reach": {"slope_over_the_undoped_band's": 1.04, "at_each_pair_of_k_points": [1.04, 1.04], "with_only_the_seven_nearest_put_down_to_the_array": 1.03, "with_the_array's_own_slowing": 1.02, "weight_kept_percent": 72, "on_the_dopant_percent": 6.3, "mostly_in_its_shell": "p", "on_the_replaced_atom_when_undoped_percent": 0.8}, "impurity_bands_in_the_gap": [{"mean_eV": 0.77, "range_eV": [0.62, 1.3], "filled_percent": 100, "on_the_dopant_percent": 33, "on_its_neighbours_percent": 23, "can_hold_electrons": 2}, {"mean_eV": 1.09, "range_eV": [0.96, 1.3], "filled_percent": 100, "on_the_dopant_percent": 31, "on_its_neighbours_percent": 21, "can_hold_electrons": 4}], "dopant's_own_levels": [{"shell": "p", "lies": "in the gap", "mean_eV": 0.98, "range_eV": [0.62, 1.27], "filled_percent": 100, "on_the_dopant_percent": 32}], "energies_looked_at_eV": [-1.4, 5.6]}, "agreement": "The methods agree on the number of free carriers."}, "run_times": ["PBEsol relaxation of a doped cell in VASP, 6 runs (64 atoms): 124 to 359 s each on 8 vCPUs (AMD EPYC, Intel Xeon).", "r²SCAN relaxation of a doped cell in VASP (64 atoms): 689 s on 8 vCPUs (AMD EPYC).", "r²SCAN relaxation of a doped cell in VASP (64 atoms): 1,167 s on 16 vCPUs (AMD EPYC).", "r²SCAN stress of the doped cell in VASP (64 atoms): 639 s on 8 vCPUs (Intel Xeon).", "r²SCAN stress of the undoped cell in VASP (64 atoms): 583 s on 8 vCPUs (AMD EPYC).", "r²SCAN bands of the doped cell in VASP (64 atoms): 285 s on 16 vCPUs (AMD EPYC).", "r²SCAN bands of the undoped cell in VASP (64 atoms): 309 s on 32 vCPUs (AMD EPYC).", "TASK bands of the doped cell in VASP (64 atoms): 358 s on 16 vCPUs (AMD EPYC).", "TASK bands of the undoped cell in VASP (64 atoms): 179 s on 32 vCPUs (AMD EPYC).", "LAK bands of the doped cell in VASP (64 atoms): 303 s on 16 vCPUs (AMD EPYC).", "LAK bands of the undoped cell in VASP (64 atoms): 204 s on 32 vCPUs (AMD EPYC).", "HSE06 bands of the doped cell in VASP (64 atoms): 877 s on 32 vCPUs (AMD EPYC).", "HSE06 bands of the undoped cell in VASP (64 atoms): 603 s on 32 vCPUs (AMD EPYC)."]}